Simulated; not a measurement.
{"defect": "interstitial H", "place": "4.7 Å into the amorphous HfO₂ from interface 2, the lower cation-terminated (001) face of InAs under HfO₂", "stack": "HfO₂ on In-terminated InAs(001)", "series": ["interstitial H in a stack of HfO₂ on In-terminated InAs(001), by its depth at interface 1, the upper cation-terminated (001) face of InAs under HfO₂"], "model": "The clean cell has 227 atoms and is 12.2 × 12.2 Å in the plane. It repeats 16 Å of InAs and 12 Å of amorphous HfO₂, with no vacuum. The cell is a periodic stack of 16 Å of InAs(001), at its own r²SCAN lattice in the plane, and 12 Å of amorphous HfO₂, of about 9.9 g/cm³. The channel's two faces have 35 In–O and 2 In–H bonds. The film has just enough oxygen to close every shell. The learned potentials NEP89 and PET-MAD melted the film and cooled it over about 160 ps, with restraints that kept the faces' chosen bonds, the layers and a small dipole, and kept it from crystallising. It was chosen from several such quenches for a clean gap and a weak field in the channel, in r²SCAN. r²SCAN made and undid 24 defects in it, to let it settle, and relaxed its atoms and its period. A real interface has many local structures, and this is only one model.", "method": "Plane-wave PAW DFT in our DFT code, with waves that fade out about a cutoff of 510 eV and end at 561, the one k-point (¼, ¼, ¼) and 0.01 eV of Gaussian smearing. The meta-GGA r²SCAN and the screened hybrid HSE06 each relaxed all the atoms, at a fixed lattice. The learned potential PET-MAD, which knows no charge, relaxed 70 starts near this site and proposed 27 forms. Rough neutral single points, and then the relaxed states' orbitals, suggested which charges could be stable with the Fermi level between about -1.8 and 2.3 eV on HSE06's scale below. No charge past ±4 was tried, nor past ±2 in a cell that differs from the clean one only by an O atom or an added H. r²SCAN relaxed the likeliest forms, and some that were built by rule, with the charge +1, 0 or −1. In each charge that it held, it also relaxed any new form among the lowest two that another learned potential found from those forms and 32 or more distortions. That search had two rounds, whose starts and forms are counted together, repeats included. The second had more and other distortions, and handed up to twice as many forms to r²SCAN. HSE06 relaxed the lowest of them and further starts, with the charge +1, 0 or −1. Each charge's lowest state was then solved again, in every functional, with a free spin and a search for lower electronic states. A charge counts only if it stays at the defect. Its periodic images are removed by this study's own solution of Komsa and Pasquarello's model, with a Gaussian charge and a fitted dipole between layers of calculated permittivity, lined up at the far atoms. As a check, HSE06 relaxed each state again in a cell of twice the area, without that search. A layer's band edges are calculated apart, in the same functional on a k-mesh, and lined up by the potential at its inner atoms. They are the bulk material's, and lack a thin layer's confinement, though a monolayer's are those of the lone sheet. A crystal's have r²SCAN's shift from spin–orbit coupling, which nothing else has, and a glass's lie in the tails of its bands. No energy has vibrations or temperature.", "known_errors": "Against 10 measured levels of dangling bonds at Si and SiC under SiO₂, HSE06 was 0.58 eV off on average (28% of the gap). That failed our check, as it did no better between like cases than predicting no change. On Si its +1/0 levels were on average 0.31 eV too low (28%), and its 0/−1 levels 0.13 eV too high (12%). On SiC those of a C adatom over a second-layer C, which may not be the measured centre, were 2.01 eV too high (62%). Against 46 measured levels of main-group defects in bulk crystals, placed in the middle of such stacks' channels, HSE06 gave a value for 43, and was 0.13 eV off on average (7% of the gap). That missed our marks, but beat predicting no change between like cases. Against 24 measured levels of transition metals placed likewise, HSE06 was 0.18 eV off on average (13% of the gap). That passed our check. Against 9 measured levels in insulators, which are less surely assigned, HSE06 gave a value for 7, and was 0.54 eV off on average (8% of the insulator's calculated gap), mostly too low. That missed our marks, but beat predicting no change between like cases. Against 36 measured valence offsets at insulators, HSE06 was 0.73 eV off on average (36% of their size), mostly too low. That missed our marks, but beat predicting no change between like cases. HSE06's isotropic hyperfine couplings were a median of 22% from 9 measured ones. That missed our marks, but beat predicting no change between like cases. A 4×4 k-mesh moved r²SCAN's formation energies of seven defects by up to 0.03 eV (about 1%) in a stack on Si that is 12 Å wide, and a Si vacancy's by 0.18 eV (about 5%) in one of 11 Å. The search for forms had one round unless the method says two, and it can miss a lower one, above all in a glass. After one round, a harder search put some charge over 0.1 eV lower in r²SCAN in 18 of 70 random defects, by 0.55 eV on average (19% of those formation energies) and up to 1.3. After two, a third round did so in 8 of 50 others, by 0.47 eV on average (23% of those formation energies) and up to 1.0. A state with fewer than two unpaired electrons had our DFT code's light search for lower electronic states, and its standard one lowered none of 180 such states. In 139 defects, VASP's r²SCAN levels on the same structures differed by 0.02 eV on average (0.8% of the first layer's HSE06 gap).", "notes": ["The defect may have further levels in its own layer's wider gap, since a charge whose orbital lies in the bands of InAs can't be kept on it here.", "At a level outside the gap of InAs, one of the two charges would in time give its carrier to those bands. It stays at the defect here, since this thin cell's gap is wider or its own atoms hold it."], "conventions": "Edges, levels and orbitals count from each functional's own valence edge of InAs, where that layer comes nearest to the defect. A formation energy has the Fermi level there, and exchanges atoms with H₂ molecules. Atoms keep their numbers in the clean stack. The near atoms' places count from the defect's centre, with z across the layers. Each is at its periodic image nearest that, so a bond may cross the cell's edge. An IAO charge is an atom's charge in our DFT code's intrinsic atomic orbitals. A distortion includes any shift of whole layers against each other, which so small a cell can exaggerate.", "band_edges_eV": {"HSE06": {"InAs": {"valence": 0.0, "conduction": 0.25}, "amorphous HfO₂": {"valence": -2.36, "conduction": 3.2}}, "HISS": {"InAs": {"valence": 0.0, "conduction": 0.55}, "amorphous HfO₂": {"valence": -2.85, "conduction": 3.51}}, "TASK": {"InAs": {"valence": 0.0, "conduction": 0.57}, "amorphous HfO₂": {"valence": -1.93, "conduction": 3.39}}, "r²SCAN": {"InAs": {"valence": 0.0, "conduction": -0.02}, "amorphous HfO₂": {"valence": -1.84, "conduction": 2.61}}}, "lowest held charges as the Fermi level rises through the gap of InAs": {"HSE06": ["+1"], "HISS": ["+1"], "TASK": ["+1"], "r²SCAN": ["+1"]}, "charge_transition_levels": [{"charges": "+1/0", "eV": {"HSE06": 2.87, "HISS": 3.07, "TASK": 3.01, "r²SCAN": 2.43}, "against InAs": {"over the conduction edge": ["HSE06", "HISS", "TASK", "r²SCAN"]}, "in_HSE06": {"both_charges_can_be_the_lowest": false, "note": "The two charges differ in their bonds, so the distortion and any relaxation energy include that rebonding, which may have a barrier.", "from the edges of InAs, eV": {"over_valence": 2.87, "under_conduction": -2.62}, "from the edges of amorphous HfO₂, eV": {"over_valence": 5.22, "under_conduction": 0.33}, "eV in a cell of twice the area": 2.85}}, {"charges": "+1/−1", "eV": {"HSE06": 1.2, "HISS": 1.35, "TASK": 1.03, "r²SCAN": 0.88}, "against InAs": {"over the conduction edge": ["HSE06", "HISS", "TASK", "r²SCAN"]}, "in_HSE06": {"both_charges_can_be_the_lowest": true, "note": "The two charges differ in their bonds, so the distortion and any relaxation energy include that rebonding, which may have a barrier.", "from the edges of InAs, eV": {"over_valence": 1.2, "under_conduction": -0.95}, "from the edges of amorphous HfO₂, eV": {"over_valence": 3.56, "under_conduction": 2.0}, "eV in a cell of twice the area": 1.19}}, {"charges": "0/−1", "eV": {"HSE06": -0.47, "HISS": -0.38, "TASK": -0.96, "r²SCAN": -0.67}, "against InAs": {"under the valence edge": ["HSE06", "HISS", "TASK", "r²SCAN"]}, "in_HSE06": {"both_charges_can_be_the_lowest": false, "note": "The two charges differ in their bonds, so the distortion and any relaxation energy include that rebonding, which may have a barrier.", "from the edges of InAs, eV": {"over_valence": -0.47, "under_conduction": 0.71}, "from the edges of amorphous HfO₂, eV": {"over_valence": 1.89, "under_conduction": 3.66}, "eV in a cell of twice the area": -0.46}}], "U = E(q+1) + E(q−1) − 2E(q), in eV, by q": {"0": {"HSE06": -3.33, "HISS": -3.45, "TASK": -3.97, "r²SCAN": -3.1}}, "charge_states": [{"charge": "+1", "formation_energy_eV": {"HSE06": -0.55, "HISS": -0.69, "r²SCAN": -0.24}, "in_HSE06": {"net_spin_moment_mu_B": 0, "atoms": [{"atom": "H228", "bonds_angstrom": {"O155": 0.97}, "iao_charge": 0.4}, {"atom": "In1", "bonds_angstrom": {"O105": 2.144, "O103": 2.192, "As14": 2.582, "As9": 2.703}, "bond_angles_degrees": [72.5, 91.9, 109.4, 111.0, 123.0, 138.8], "iao_charge": 0.74, "iao_charge_in_the_clean_stack": 0.76}, {"atom": "O193", "bonds_angstrom": {"Hf146": 2.01, "Hf115": 2.042}, "bond_angles_degrees": [108.8], "iao_charge": -0.79, "iao_charge_in_the_clean_stack": -0.81}, {"atom": "Hf150", "bonds_angstrom": {"O96": 1.967, "O194": 2.061, "O89": 2.078, "O219": 2.132, "O204": 2.164, "O133": 2.306}, "iao_charge": 1.57, "iao_charge_in_the_clean_stack": 1.59}, {"atom": "O155", "bonds_angstrom": {"H228": 0.97, "Hf167": 2.059, "Hf141": 2.283}, "bond_angles_degrees": [92.1, 113.6, 151.7], "iao_charge": -0.78, "iao_charge_in_the_clean_stack": -0.79}], "new_bonds_angstrom": {"O155–H228": 0.97}, "broken_bonds_angstrom": {"In1–O193": 2.8, "Hf150–O155": 3.33}, "largest_move_of_a_host_atom_angstrom": {"within 5 Å": 0.81, "beyond": 0.29}, "included_correction_for_periodic_images_eV": 0.03, "near_atoms_angstrom": {"H228": [0.92, -0.73, -0.51], "O164": [-0.4, 0.28, 1.38], "O155": [0.84, -0.61, -1.47], "Hf167": [-0.99, 0.15, -2.05], "O119": [-2.19, -0.85, -0.66], "O176": [-0.41, 2.13, -1.16], "Hf139": [-0.05, 2.29, 1.09], "O171": [-0.7, -2.66, 0.52], "Hf177": [-2.42, -0.47, 1.5], "Hf185": [0.57, -0.94, 2.81], "O124": [2.39, -0.64, 1.93], "O121": [1.98, -2.44, 0.02], "O174": [-2.15, 2.35, 0.74], "O210": [1.97, 2.28, 1.39], "O152": [3.52, -0.3, -0.49], "O211": [-1.48, -1.47, 2.94], "O191": [-2.79, 1.25, -2.05], "Hf141": [2.73, -1.81, -1.88], "O133": [-0.14, 1.2, -3.63], "Hf146": [-1.46, -3.48, 2.43], "O219": [3.33, -0.21, -3.02], "Hf150": [1.9, 0.49, -4.43], "O194": [2.16, 2.39, -3.68], "O204": [1.54, -1.64, -4.5], "O193": [-3.05, -3.9, 3.59], "O105": [-0.54, -5.18, 3.29], "O89": [0.85, 1.06, -6.13], "Hf115": [-4.74, -3.4, 2.57], "O96": [3.44, 0.77, -5.62], "O103": [-0.3, 5.12, 4.98], "As9": [-0.02, -3.16, 6.71], "In1": [-1.23, -5.14, 5.32], "As14": [-3.1, 6.03, 6.77]}}, "change of HSE06's formation energy in a cell of twice the area, eV": 0.02, "higher_forms_without_the_electronic_search": {"r²SCAN": [{"eV_higher": 0.4, "net_spin_moment_mu_B": 0, "new_bonds_angstrom": {"O206–H228": 0.98}}, {"eV_higher": 0.49, "net_spin_moment_mu_B": 0, "new_bonds_angstrom": {"O164–H228": 0.98}}, {"eV_higher": 0.61, "net_spin_moment_mu_B": 0, "new_bonds_angstrom": {"O180–H228": 1.05}, "broken_bonds_angstrom": {"Hf168–O180": 2.93}}, {"eV_higher": 0.7, "net_spin_moment_mu_B": 0, "new_bonds_angstrom": {"Hf127–O156": 2.33, "Hf142–H228": 2.39, "O180–H228": 1.04}, "broken_bonds_angstrom": {"In1–O193": 2.82, "O94–Hf127": 3.17, "Hf142–O180": 2.87}}, {"eV_higher": 0.76, "net_spin_moment_mu_B": 0, "new_bonds_angstrom": {"Hf142–H228": 2.47, "O155–H228": 0.98}}, {"eV_higher": 1.16, "net_spin_moment_mu_B": 0, "new_bonds_angstrom": {"O95–Hf167": 2.16, "O180–H228": 1.33, "O206–H228": 1.06}, "broken_bonds_angstrom": {"Hf142–O180": 3.07, "Hf167–O176": 3.08}}]}}, {"charge": "0", "formation_energy_eV": {"HSE06": 2.32, "HISS": 2.38, "r²SCAN": 2.19}, "in_HSE06": {"net_spin_moment_mu_B": 1, "atoms": [{"atom": "H228", "bonds_angstrom": {"Hf167": 2.163}, "iao_charge": 0.04}, {"atom": "Hf167", "bonds_angstrom": {"O155": 2.016, "O133": 2.089, "O206": 2.096, "H228": 2.163, "O119": 2.171, "O191": 2.245, "O176": 2.313}, "iao_charge": 1.48, "iao_charge_in_the_clean_stack": 1.59}], "new_bonds_angstrom": {"Hf167–H228": 2.16}, "largest_move_of_a_host_atom_angstrom": {"within 5 Å": 0.12, "beyond": 0.05}, "hirshfeld_spins": {"H228": 0.31, "Hf167": 0.25, "O164": 0.22}, "hyperfine_couplings_MHz": [{"atom": "H228", "isotope": "H-1", "isotropic": 726.3, "principal_values": [712.2, 713.5, 753.2]}, {"atom": "O164", "isotope": "O-17", "isotropic": -185.0, "principal_values": [-254.9, -150.3, -149.9]}, {"atom": "Hf167", "isotope": "Hf-177", "isotropic": 148.1, "principal_values": [134.6, 136.5, 173.1]}, {"atom": "O155", "isotope": "O-17", "isotropic": -13.0, "principal_values": [-22.5, -8.6, -8.0]}], "localised_orbitals": [{"eV": -0.85, "spin": "up", "filling": 1.0, "share_on_the_near_atoms": 0.72, "largest_shares": {"H228": 0.33, "O164": 0.18, "Hf167": 0.08}}, {"eV": 2.07, "spin": "down", "filling": 0.0, "share_on_the_near_atoms": 0.83, "largest_shares": {"H228": 0.38, "Hf167": 0.15, "O164": 0.15}}], "included_correction_for_periodic_images_eV": 0.0, "near_atoms_angstrom": {"H228": [0.0, 0.0, 0.0], "O164": [-0.36, 0.29, 1.38], "Hf167": [-0.78, 0.14, -2.01], "O119": [-2.14, -0.85, -0.65], "O176": [-0.36, 2.25, -1.16], "Hf139": [-0.02, 2.37, 1.03], "O155": [1.13, -0.43, -2.33], "O171": [-0.67, -2.66, 0.52], "Hf177": [-2.42, -0.49, 1.49], "Hf185": [0.61, -0.93, 2.83], "O121": [1.97, -2.38, -0.03], "O124": [2.42, -0.62, 1.94], "O174": [-2.11, 2.34, 0.73], "O210": [2.0, 2.31, 1.38], "O152": [3.46, -0.21, -0.55], "O211": [-1.43, -1.46, 2.93], "O191": [-2.73, 1.25, -2.07], "O206": [-1.2, -1.44, -3.32], "O133": [-0.26, 1.36, -3.63]}}, "change of HSE06's formation energy in a cell of twice the area, eV": 0.0}, {"charge": "−1", "formation_energy_eV": {"HSE06": 1.85, "HISS": 2.0, "r²SCAN": 1.52}, "in_HSE06": {"net_spin_moment_mu_B": 0, "atoms": [{"atom": "H228", "bonds_angstrom": {"Hf167": 1.944, "Hf139": 2.093}, "bond_angles_degrees": [119.4], "iao_charge": -0.28}, {"atom": "O94", "bonds_angstrom": {"Hf170": 1.88, "Hf128": 2.02}, "bond_angles_degrees": [168.2], "iao_charge": -0.72, "iao_charge_in_the_clean_stack": -0.73}, {"atom": "Hf127", "bonds_angstrom": {"O203": 2.056, "O113": 2.069, "O129": 2.121, "O217": 2.161, "O226": 2.202, "O161": 2.231, "O156": 2.311}, "iao_charge": 1.52, "iao_charge_in_the_clean_stack": 1.54}], "new_bonds_angstrom": {"Hf127–O156": 2.31, "Hf139–H228": 2.09, "Hf167–H228": 1.94}, "broken_bonds_angstrom": {"O94–Hf127": 3.02}, "largest_move_of_a_host_atom_angstrom": {"within 5 Å": 0.43, "beyond": 0.42}, "localised_orbitals": [{"eV": -1.77, "spin": "both", "filling": 1.0, "share_on_the_near_atoms": 0.47, "largest_shares": {"H228": 0.22, "O164": 0.09, "O155": 0.05, "O176": 0.04}}], "included_correction_for_periodic_images_eV": 0.04, "near_atoms_angstrom": {"H228": [0.34, 0.5, -0.28], "O164": [-0.54, 0.37, 1.77], "Hf167": [-0.69, 0.26, -1.92], "O119": [-2.09, -0.79, -0.59], "Hf139": [-0.02, 2.18, 0.92], "O155": [1.16, -0.43, -2.39], "O176": [-0.4, 2.41, -1.25], "O171": [-0.67, -2.63, 0.58], "Hf177": [-2.42, -0.5, 1.59], "O121": [1.97, -2.37, -0.04], "Hf185": [0.56, -0.94, 2.89], "O124": [2.38, -0.64, 1.95], "O174": [-2.11, 2.36, 0.7], "O210": [1.99, 2.3, 1.4], "O152": [3.44, -0.18, -0.58], "O191": [-2.71, 1.29, -2.05], "O211": [-1.48, -1.54, 3.04], "O161": [1.32, -3.31, -2.33], "O129": [3.55, -3.35, -3.23], "O156": [0.62, -5.72, -1.62], "O203": [2.99, -5.31, -0.91], "Hf127": [2.46, -5.14, -2.89], "O226": [1.76, 5.14, -3.68], "O217": [1.6, -4.47, -4.76], "Hf128": [3.21, -3.12, -5.22], "O113": [4.15, 5.89, -2.92], "O94": [4.19, -4.88, -5.35], "Hf170": [5.15, 5.74, -5.09]}}, "change of HSE06's formation energy in a cell of twice the area, eV": 0.01, "higher_forms_without_the_electronic_search": {"r²SCAN": [{"eV_higher": 0.6, "net_spin_moment_mu_B": 0, "new_bonds_angstrom": {"Hf167–H228": 1.9, "Hf168–H228": 2.31}}, {"eV_higher": 0.9, "net_spin_moment_mu_B": 0, "new_bonds_angstrom": {"Hf127–H228": 1.95, "Hf142–H228": 2.0, "O161–Hf167": 2.29, "Hf168–H228": 1.99}, "broken_bonds_angstrom": {"Hf127–O161": 3.93}}, {"eV_higher": 1.14, "net_spin_moment_mu_B": 0, "new_bonds_angstrom": {"Hf141–H228": 2.06, "Hf142–H228": 1.97, "Hf150–H228": 2.05}, "broken_bonds_angstrom": {"Hf142–O180": 3.05, "Hf150–O155": 3.41}}, {"eV_higher": 1.26, "net_spin_moment_mu_B": 0, "new_bonds_angstrom": {"Hf118–H228": 2.16, "Hf140–H228": 2.11, "Hf167–H228": 2.04}, "broken_bonds_angstrom": {"O119–Hf140": 3.08}}]}}], "agreement_of_the_functionals": {"formation_energies_of_one_sign": "3 of 3"}, "run_times": ["r²SCAN relaxation in our DFT code, 24 runs (227 to 228 atoms): 183 to 1,432 s each on 16 vCPUs (AMD EPYC, AMD EPYC 9755, Intel Xeon, Intel Xeon 6975P-C).", "search of the defect's forms with the learned potential PET-MAD, 2 runs (228 atoms): 258 to 298 s each on 16 vCPUs (AMD EPYC, Intel Xeon).", "r²SCAN single point with a search for lower states in our DFT code, 6 runs (227 to 228 atoms): 218 to 423 s each on 32 vCPUs (AMD EPYC, Intel Xeon).", "r²SCAN rough single points on the proposed forms in our DFT code, 8 runs (228 atoms): 65 to 372 s each on 16 vCPUs (AMD EPYC, Intel Xeon, Intel Xeon 6975P-C).", "r²SCAN relaxation in our DFT code, 5 runs (228 atoms): 189 to 1,017 s each on 32 vCPUs (AMD EPYC, Intel Xeon).", "relaxations with a learned potential, and not DFT, 4 runs (228 atoms): 8 to 15 s each on one shared H100.", "HSE06 relaxation in our DFT code (227 atoms): 31 s on one H200.", "HSE06 single point with a search for lower states in our DFT code (227 atoms): 84 s on one H200.", "HSE06 relaxation in our DFT code, 3 runs (228 atoms): 840 to 1,301 s each on 32 vCPUs (AMD EPYC, Intel Xeon).", "HSE06 single point with a search for lower states in our DFT code, 3 runs (228 atoms): 77 to 87 s each on one H100.", "HISS single point with a search for lower states in our DFT code, 3 runs (228 atoms): 104 to 105 s each on one H100.", "HISS single point with a search for lower states in our DFT code (227 atoms): 124 s on one H200.", "TASK single point with a search for lower states in our DFT code, 3 runs (228 atoms): 22 to 24 s each on one H100.", "TASK single point with a search for lower states in our DFT code (227 atoms): 225 s on 32 vCPUs (AMD EPYC).", "r²SCAN relaxation in our DFT code (227 atoms): 20 s on one H100.", "HSE06 relaxation in our DFT code (454 atoms): 1,822 s on 60 vCPUs (AMD EPYC).", "HSE06 relaxation in our DFT code, 3 runs (455 atoms): 84 to 183 s each on one H100."]}